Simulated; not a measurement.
{"formula": "NiCu5Ga2", "space_group": "P4/mmm", "property": "plasma frequency and Fermi velocity", "method": {"name": "r²SCAN", "program": "The DFT code and BoltzTraP2 26.3.1", "known_error": "In our tests on 28 metals, its plasma frequencies missed the measured ones by 13% in the median and were mostly too high, most of all in the magnets Fe and FeSn, at 1.7 and 2.6 times the measured."}, "notes": ["BoltzTraP2 interpolated the bands from 1281 irreducible k-points. The sums over the Fermi surface are at 300 K, without spin–orbit coupling. The plasma frequency is Drude's, unscreened. All electrons are taken to have one mean free path λ, which isn't calculated. Correlations that make electrons heavier are left out."], "caution": "The crystal's structure or ground state is in some doubt; see the notes after the results.", "values": {"plasma_frequency_eV": 7.62, "rms_fermi_velocity_1e5_m_per_s": 8.65, "resistivity_times_mean_free_path_1e-16_ohm_m2": 7.5, "lowest_plasma_frequency_eV": 7.04, "highest_plasma_frequency_eV": 7.89, "resistivity_times_mean_free_path_along_best_axis_1e-16_ohm_m2": 7.05, "resistivity_times_mean_free_path_along_worst_axis_1e-16_ohm_m2": 8.62}, "structure": {"cell": {"a": 3.572, "c": 7.484}, "sites": [["Ni", "1a", 0, 0, 0], ["Cu", "1d", 0.5, 0.5, 0.5], ["Cu", "4i", 0, 0.5, 0.2491], ["Ga", "1b", 0, 0, 0.5], ["Ga", "1c", 0.5, 0.5, 0]], "relaxed_in": "r²SCAN", "starting_structure": "a calculated one from the Open Quantum Materials Database"}, "ground_state": {"method": "r²SCAN", "program": "dft", "energy_above_hull_meV_per_atom": 40, "magnetic_order": "none"}, "notes_on_the_results": {"notes": ["The plasma frequency is 7.89 eV in the ab plane and 7.04 along c, with a root mean square of 7.62. On their own k-mesh, these sums have 0.35 states per eV and atom at the Fermi level.", "The resistivity times λ is 7.05 × 10⁻¹⁶ Ω m² in the ab plane and 8.62 along c, with a harmonic mean of 7.50.", "The remaining notes are on the crystal's structure and ground state.", "The crystal's relaxation moved far from the starting structure.", "Another structure of this formula, one from Alexandria in space group Pbam, lies 12 meV per atom below the crystal."]}, "run_times": {"this_property": ["r²SCAN single point with band energies, 2 runs (8 atoms, 486 k-points): 22 s (bands at 90 k-points) and 43 s (bands at 196 k-points) on 4 vCPUs (Intel Xeon).", "r²SCAN single point with band energies, 6 runs (8 atoms, 486 k-points): from 14 s (bands at 320 k-points) to 28 s (bands at 640 k-points) on 16 vCPUs (Intel Xeon), summing to 2.0 min.", "BoltzTraP2, band interpolation and Boltzmann transport, 4 runs (8 atoms, 5 bands): from 9 s (90 irreducible k-points) to 17 s (1,281 irreducible k-points) on 4 vCPUs (AMD EPYC), summing to 48 s.", "Together these used 40 vCPU-minutes."]}}